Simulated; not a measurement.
{"formula": "MoSe2Cl12", "space_group": "Fdd2", "property": "Bader charges", "method": {"name": "r²SCAN+U+rVV10 (U = 2.7 eV on Mo), with Bader's analysis of the density", "program": "our DFT code", "known_error": "In our tests on over 100 crystals, our DFT code's and VASP's mean charges of an element differed by 0.01 e in the median, and by about 0.3 e at most, in perchlorates, where our DFT code's match a calculation with all the electrons."}, "notes": ["Sites are numbered by element in the order of the structure's list, and are given only where an element's atoms differ by 0.05 e or more.", "A Bader charge is not an oxidation state: in a salt it's usually smaller, and in an alloy it also counts how the atoms share the space.", "Our own script averages the atoms' charges, and gives any maximum of the density on a bond between two like atoms of a non-metal or metalloid to those atoms.", "The remaining notes are on the crystal's structure and ground state.", "r²SCAN+U+rVV10 can choose the wrong magnetic order, or give one to a crystal that really has none."], "caution": "The crystal's structure or ground state is in some doubt; see the notes after the results.", "values": {"mean_charges_e": {"Mo": 2.0, "Se": 1.33, "Cl": -0.39}, "charges_of_unlike_sites_e": {"Cl1": -0.26, "Cl2": -0.29, "Cl3": -0.51, "Cl4": -0.51, "Cl5": -0.25, "Cl6": -0.51}, "mean_basin_volumes_Å3": {"Mo": 12.4, "Se": 14.4, "Cl": 28.5}}, "structure": {"cell": {"a": 11.507, "b": 12.526, "c": 21.282}, "sites": [["Mo", "8a", 0, 0, 0], ["Se", "16b", 0.0086, 0.2208, 0.5817], ["Cl", "16b", 0.1162, 0.1652, 0.5038], ["Cl", "16b", 0.1206, 0.1595, 0.6577], ["Cl", "16b", 0.1191, 0.1609, 0.9997], ["Cl", "16b", 0.1199, 0.4248, 0.5801], ["Cl", "16b", 0.12, 0.4059, 0.079], ["Cl", "16b", 0.1207, 0.4196, 0.4231]], "relaxed_in": "r²SCAN+U+rVV10 (U = 2.7 eV on Mo)", "starting_structure": "a measured one from the Crystallography Open Database"}, "ground_state": {"method": "r²SCAN+U+rVV10", "program": "our DFT code", "energy_above_hull_meV_per_atom": 0, "magnetic_order": "ferromagnetic", "kind_of_order_is_decided_in_this_method": false}, "notes_on_the_results": {"notes": ["The remaining notes are on the crystal's structure and ground state.", "The magnetic order is undecided, since the lowest states are too close to rank with confidence.", "The gap in r²SCAN+U+rVV10 may be too narrow, but a U on Mo or W can also open a gap in a crystal that is really a metal."]}, "run_times": {"this_property": ["Our DFT code, r²SCAN+U+rVV10 single point with Bader charges (30 atoms, 72 k-points, spin-polarised): 1.8 min on 16 vCPUs (AMD EPYC)."]}}